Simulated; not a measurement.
{"formula": "La2NiIr4Sn3", "space_group": "P-4m2", "property": "magnetic ground state among collinear orders", "method": {"name": "r²SCAN", "program": "dft", "known_error": "On metals of V to Ni other than oxides and halides in our tests, it told rightly whether a magnet has a net moment or is an antiferromagnet in 82 of 96, made strong magnets' net moments 14% too large on average, and gave moments to 13 of 22 that have no magnetic order. Its competing phases and elements may have used any of our builds. Put on one zero, their energies agreed within 0.13 meV per atom in nine of ten, but about one magnetic run in fifty ended in another state."}, "notes": ["The moments are spins alone, and a site's is that within a sphere whose radius is about 0.4 of its atom's shortest bond.", "A label such as Ir3 counts that element's sites, in the structure's order.", "The values with spin–orbit coupling rest on a further run, with no atom moved and the spins started along c. All the others leave it out.", "Plain r²SCAN's moments in the antiferromagnetic metals that we tested were about right where the measured ones are large, but 1 to 2 μB too high where those are about 2 μB or less. Plain r²SCAN also gives moments, small or large, to many metals that have no magnetic order."], "caution": "Some of these results are doubtful; see the notes after them.", "structure": {"cell": {"a": 4.355, "c": 10.992}, "sites": [["La", "2g", 0, 0.5, 0.2418], ["Ni", "1a", 0, 0, 0], ["Ir", "1c", 0.5, 0.5, 0.5], ["Ir", "1d", 0, 0, 0.5], ["Ir", "2g", 0, 0.5, 0.8698], ["Sn", "1b", 0.5, 0.5, 0], ["Sn", "2g", 0, 0.5, 0.6321]], "relaxed_in": "r²SCAN", "starting_structure": "a calculated one from the Alexandria database"}, "values": {"magnetic_order": "antiferromagnetic", "kind_of_order_is_decided_in_this_method": false, "net_moment_μB_per_formula_unit": 0.0, "site_moments_μB": {"Ni": [0.6, -0.6], "Ir3": [0.1, -0.1]}, "with_spin_orbit": {"sizes_of_spin_moments_μB": {"Ni": 0.57}}, "without_it_on_the_same_k_points": {"sizes_of_spin_moments_μB": {"Ni": 0.61}}, "list_of_orders": [{"order": "the ground state's order (spins opposed in none of the Ni–Ni pairs at 4.35 Å, none at 6.16 Å and all at 10.99 Å)", "energy_meV_per_magnetic_atom": -2.0}, {"order": "spins opposed in none of the Ni–Ni pairs at 4.35 Å, none at 6.16 Å and half at 10.99 Å", "energy_meV_per_magnetic_atom": -1.2}, {"order": "parallel spins", "energy_meV_per_magnetic_atom": 0}, {"order": "spins opposed in half of the Ni–Ni pairs at 4.35 Å, all at 6.16 Å and all at 10.99 Å (0.4 μB on Ni)", "energy_meV_per_magnetic_atom": 10.6}]}, "ground_state": {"method": "r²SCAN", "program": "dft", "energy_above_hull_meV_per_atom": 88}, "notes_on_the_results": {"notes": ["By their coarse meshes of k-points, the list's energies can be several meV off.", "The magnetic order is undecided, since the lowest states are too close to rank with confidence. One of them has a net moment of 0.6 μB per formula unit, and the values are for another. Spins are parallel out to 9.74 Å, and opposed in all of the Ni–Ni pairs at 10.99 Å and in all at 11.82 Å. The spins form alternating (001) layers, 11.0 Å apart.", "This is the lowest state found from nine collinear starts. The list's distances and energies, per Ni, are from rougher runs with fewer k-points, on the structure relaxed from parallel spins. With the full k-points, and relaxed only where that promised a gain, this state lies 2.5 meV per Ni below parallel spins. Relaxing this order promised next to no gain, so its structure is the one to which the parallel start relaxed. The list leaves out further states, from +11.8 up."]}}